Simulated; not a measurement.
{"property": "adsorption energy", "adsorbate": "MoCl5", "adsorbate_name": "molybdenum pentachloride", "adsorbate_formula": "Cl5Mo", "surface": "a free monolayer of WSe₂", "series": ["Adsorption of compounds of Mo on a free monolayer of WSe₂, changing the ligands", "Adsorption of the compounds MCl5 on a free monolayer of WSe₂, changing the central atom M", "Adsorption of MoCl5 on layered materials, changing the material"], "definition": "The energy of the slab with one adsorbate, less those of the relaxed clean slab and the free adsorbate, so that a negative one means binding. It has no zero-point, thermal or spin–orbit term.", "method": "Plane-wave PAW DFT, with a dipole correction and Gaussian smearing of 0.01 eV, extrapolated to none. r²SCAN+rVV10 relaxed the slabs at a cutoff of 570 eV with a shifted 2×2 mesh. rev-vdW-DF2, RPBE-D3 and HSE06-D3 are self-consistent single points on those structures, at 510 eV. D3 is the dftd3 library's, with zero damping for RPBE and Becke–Johnson damping for HSE06. The free adsorbate is in a box, at Γ. The DFT code's cutoffs are the middle of a smooth edge, and its single points have its search for lower electronic states. Its runs with the adsorbate are spin-polarised, with the total moment held. This state may have a partly filled band, so it and the clean slab also had single points with a shifted 4×4 mesh. Those move its energy in r²SCAN+rVV10 only by 0.00 eV, and the first mesh's values are kept.", "slab": "The sheet has the bulk crystal's lattice, and one atom is held so that it can't drift. Its cell has 32 Se and 16 W, and one adsorbate on one side, which is 0.66 per nm².", "search": "The learned potential PET-MAD with D3 and another learned potential proposed poses from 208 starts and 48 further moves. DFT took a few steps in 11 trials, and went on to relax 5. The search was for the whole molecule, and didn't look for its reactions, whose products may lie much lower. Starts were put in contact, so a barrier may lie between the gas and a structure here.", "known_errors": "Against 9 measured energies of hydrocarbons, N₂ and CO on graphite or graphene, r²SCAN+rVV10 passed our check. It missed them by 0.01 eV on average (3% of their mean), and changes between like cases by 0.02 eV (7%). The other methods' errors in the energies were 6% in rev-vdW-DF2 and 6% in RPBE-D3. None of those adsorbates had Cl or Mo, so this case counts as unchecked. In 76 adsorptions of molecules on silicon and, less often, its oxide and nitride, mostly weak ones, the mean differences from our values corrected to CCSD(T) were 8% (0.05 eV) for r²SCAN+rVV10, 10% for rev-vdW-DF2, 12% for ωB97M-V, 15% for RPBE-D3 and 17% for HSE06-D3. In 70 random cases, two searches that were at least as thorough as this one differed by over 0.05 eV in five (by up to 1.2 eV, or about 50%), and in a sixth only one of them found a minimum with the molecule whole. So a lower structure is missed in a few per cent or more. In 25 cases, 1.3 to 2 times the area moved the energy by 0.02 eV on average (1%), and 0.19 at most. In 27 cases on nine crystalline faces, a slab half as thick again moved it by 0.01 eV on average (1%) and 0.08 at most, but on rutile TiO₂(110) the thickness moved it by up to 0.3 eV (12%).", "doubts": ["Some of these results are doubtful; see the notes after them."], "adsorption_energy_eV": {"r²SCAN+rVV10": -0.57, "rev-vdW-DF2": -0.54, "RPBE-D3": -0.74, "HSE06-D3": -0.88}, "agreement": "The 4 functionals agree on the sign. They span 0.34 eV, or 60% of r²SCAN+rVV10's value.", "log10_of_the_desorption_rate_per_s": {"about": "Only an estimate, which takes the binding energy for the barrier. Its prefactor of 1e16 per second is assumed, and could be off by two or three powers of ten. Each 0.1 eV of error in the energy is about another, and r²SCAN+rVV10 mostly binds too strongly, so the true rate is probably higher, and may lie outside the range. A reaction may come first.", "150 °C": {"r²SCAN+rVV10": 9, "range_over_the_functionals": [6, 10]}, "300 °C": {"r²SCAN+rVV10": 11, "range_over_the_functionals": [8, 11]}}, "in_r²SCAN+rVV10": {"geometry": {"about": "A bond here is a distance within 0.4 Å of the sum of two covalent radii, or 0.3 Å with H.", "binding": "No atom of it is within bonding distance of the surface, and it has no ordinary hydrogen bond.", "pair_that_comes_nearest_to_a_bond_ang": {"adsorbate Cl to surface Se": 3.58}, "height_of_its_lowest_Cl_over_the_outermost_Se_ang": 3.09, "its_most_changed_bonds_free_and_adsorbed_ang": {"Mo–Cl": [[2.306, 2.34], [2.222, 2.249], [2.235, 2.248], [2.235, 2.226]]}, "largest_move_in_the_slab_but_for_H_ang": {"Se": 0.01}, "shortest_distance_to_its_periodic_images_ang": 9.37}, "parts_of_the_energy_eV": {"straining_the_slab": 0.0, "straining_the_adsorbate": 0.01, "joining_the_two_in_those_shapes": -0.58}, "rVV10's_term_within_the_whole_eV": -0.37, "bader_charges_e": {"net_on_the_adsorbate's_atoms": -0.25}, "dipole_of_the_free_adsorbate_debye": 0.6, "shift_of_the_vacuum_level_on_adsorption_eV": 0.49, "moments_muB": {"free_adsorbate": 1.0, "clean_slab": 0.0, "slab_with_the_adsorbate": 1.0, "of_which_on_the_adsorbate_by_hirshfeld": 1.22}, "vibrations": {"about": "Harmonic and unscaled. The slab is fixed. Modes against the surface are rough, and those under 100 cm⁻¹ aren't listed.", "free_per_cm": [442, 415, 394, 383, 321, 184, 177, 175, 147, 123], "adsorbed_per_cm": [438, 402, 374, 359, 302, 176, 171, 170, 148, 142], "change_of_zero_point_energy_on_adsorption_eV": 0.01}, "structure": {"about": "In Å, from the slab's nearest atom, with z along the outward normal.", "cell_ang": [[13.2, 0.0, 0.0], [-6.6, 11.431, 0.0], [0.0, 0.0, 24.0]], "adsorbate": ["Mo 1.96 0.78 4.21", "Cl 1.45 -1.15 3.15", "Cl 0.18 1.80 3.09", "Cl 3.76 -0.27 5.21", "Cl 3.37 2.17 3.15", "Cl 1.06 1.29 6.18"], "nearest_atoms_of_the_slab": ["Se 0.00 0.00 0.00", "Se 1.65 2.86 0.00", "Se 1.65 -2.86 0.00", "Se 4.96 2.86 0.00", "Se -1.65 2.86 0.00", "Se 3.30 0.00 0.00", "Se -1.64 -2.86 0.00", "Se 3.30 5.72 0.00", "Se -3.29 0.00 0.01", "Se 0.00 5.72 0.01"]}}, "orbital_levels_from_the_vacuum_eV": {"about": "A thin slab's edges differ from a thick crystal's, and may be those of either face. An empty level within 1.2 eV of the vacuum is left out.", "r²SCAN+rVV10": {"clean_slab_over_the_whole_zone": {"highest_filled": -5.35, "lowest_empty": -3.65}, "free_adsorbate": {"highest_filled": -6.44, "lowest_empty": -5.95}, "clean_slab_on_the_mesh": {"highest_filled": -5.4, "lowest_empty": -3.58}, "with_the_adsorbate_on_the_mesh": {"highest_filled": -5.89, "lowest_empty": -5.87, "shares_of_those_on_the_adsorbate": [0.31, 0.94]}}, "HSE06": {"clean_slab_over_the_whole_zone": {"highest_filled": -5.48, "lowest_empty": -3.44}, "free_adsorbate": {"highest_filled": -7.36, "lowest_empty": -5.7}, "clean_slab_on_the_mesh": {"highest_filled": -5.54, "lowest_empty": -3.36}, "with_the_adsorbate_on_the_mesh": {"highest_filled": -5.84, "lowest_empty": -5.81, "shares_of_those_on_the_adsorbate": [0.24, 0.94]}}}, "notes_on_the_results": {"doubts": ["In HSE06, the DFT code gave the warning gap_may_close for the slab with the adsorbate.", "With the adsorbate the slab has little or no gap in r²SCAN+rVV10, so the energy may depend more than usual on the cell, the mesh and the functional."]}, "runs_below": "They are those on the slab with its adsorbate, and any that ran out of memory. The references' had like inputs, and are left out with their warnings. The first steps were stopped after six on purpose, which the DFT code can call a failure.", "run_times": ["relaxations with a learned potential, and not DFT (54 atoms): 19 s on one shared H100.", "search for poses with the learned potential PET-MAD-S 1.6.0 and D3 (54 atoms): 349 s on 16 vCPUs (Intel Xeon).", "r²SCAN+rVV10 first steps from several poses in the DFT code, 3 runs (54 atoms): 1,318 to 5,510 s each on 8 vCPUs (AMD EPYC, Intel Xeon).", "r²SCAN+rVV10 relaxation, 3 runs (54 atoms): 422 to 1,526 s each on 8 vCPUs (AMD EPYC).", "run in the DFT code that needed more memory, 2 runs: 679 to 721 s each on 8 vCPUs (AMD EPYC, Intel Xeon).", "r²SCAN+rVV10 forces at displaced structures, for vibrations, in the DFT code, 2 runs (54 atoms): 5,764 to 9,035 s each on 16 vCPUs (Intel Xeon).", "r²SCAN+rVV10 single point, 3 runs (54 atoms): 745 to 1,244 s each on 16 vCPUs (Intel Xeon).", "rev-vdW-DF2 and RPBE single points (54 atoms): 359 s on 16 vCPUs (AMD EPYC).", "run in the DFT code that needed more memory: 8,626 s on 16 vCPUs (Intel Xeon).", "HSE06 single point (54 atoms): 3,147 s on 32 vCPUs (AMD EPYC).", "r²SCAN+rVV10 single point (54 atoms): 640 s on 32 vCPUs (Intel Xeon)."]}